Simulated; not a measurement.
{"title": "Dissociative adsorption, on bare cubic TaN(100), distorted: InMe₃ dissociates at its bond to Me", "sort": "dissociative adsorption", "process": "Steps of this sort occur in chemical vapour and atomic layer deposition. These molecules and this surface are one of many combinations that were calculated for comparison, and need not be a working process.", "equation": "InMe₃ → InMe₂* + Me*", "notation": "A star marks what is bound to the surface. Me is methyl.", "surface": "bare cubic TaN(100), distorted", "molecules": ["InMe₃, trimethylindium (TMIn)"], "series": [{"series": "on several surfaces: InMe₃ dissociates at its bond to Me", "what_changes": "the surface", "here": "bare cubic TaN(100), distorted"}, {"series": "on bare cubic TaN(100), distorted: MMe₃ dissociates at its bond to Me", "what_changes": "the central atom M", "here": "In"}, {"series": "on bare cubic TaN(100), distorted: InMe₃ loses one Me after another, the first as it arrives from the gas", "what_changes": "the number of ligands already lost", "here": 0}], "method": {"slab": "The slab was cut from the bulk crystal, with 3 atomic layers. The lowest is held at the bulk's places. The best arrangements from annealing with the learned potential PET-MAD-S were at most 0.01 eV lower in DFT. The cell has r²SCAN+rVV10's own lattice constants. Real cubic TaN has vacancies. This perfect, thin slab distorts, which lifts one top N in four and lowers the energy by about 0.17 eV for each top Ta. That pattern is this cell's, not a measured one, and an adsorbate can change it. For this record DFT relaxed all but the 32 held atoms of the slab's 96 (Ta₄₈N₄₈), in a periodic cell of 12.41 by 12.41 Å at 90° (1.54 nm²) that is 22.5 Å high.", "dft": "Plane-wave PAW DFT in our DFT code, with a cutoff of 510 eV (around which the plane waves fade out), a 3×3 mesh of k-points centred on Γ, Gaussian smearing of 0.2 eV and a dipole correction. Each gas is one molecule in a box, at the same cutoff. Structures were converged on r²SCAN+rVV10's own forces, to 0.03 eV/Å unless a doubt says otherwise, by our optimiser, in which a learned potential only chooses the next point. Each energy is then a single point with a search for lower electronic states, magnetic ones included. The values in rev-vdW-DF2 and RPBE are such single points on r²SCAN+rVV10's structures, and not those methods' own minima or saddles. RPBE has no dispersion term, so can put a state that dispersion binds, as it does a large adsorbed molecule, far too high.", "search": "Paths were searched with the potential PET-MAD (PET-MAD-S 1.6, learned from r²SCAN without spin), with D3(BJ) added. From 16 choices of reacting atoms it relaxed 238 poses with the bonds half made, tried to climb from 42 of them to saddles, and drove the bonds from 20 other starts, and found 31 paths, repeats included. The choices were of these sorts: with the molecule's In brought to an N atom bonded to five Ta, and its C to a Ta atom bonded to five N; over one Ta atom; with the molecule's In brought to a Ta atom bonded to five N, and its C to a Ta atom bonded to five N. A second learned potential made 160 further searches for saddles and relaxed 200 poses of the adsorbed gas. The path that is given began as the second potential's proposal. One of the lowest paths was then tried in DFT. Each saddle has a negative curvature in DFT, and was followed down on both sides. A lower path, or another reaction altogether, may exist. Any barrier between the gas and the path's start wasn't searched for in DFT.", "zero_point_terms": "They are harmonic, from the vibrations of 19 atoms at and around the reacting bonds, with all the others held. Each is for r²SCAN+rVV10's own states, and needn't suit a method whose value is between others.", "warnings": "The optimiser's points go through the program's interface for dynamics, which can warn of a trajectory's energy whenever the search jumps to an unrelated structure. A real change of electronic state at a given structure shows against its single point, and is then listed as a doubt."}, "known_errors": ["This sort of step missed our check against measurements. Against 10 barriers from the gas to the dissociation of H₂, CH₄ and NH₃ on elemental metals, derived from experiments, r²SCAN+rVV10 was off by 0.34 eV on average (55% of their mean size), and too low in 9. Of 24 differences over 0.3 eV between those cases, r²SCAN+rVV10 had the right sign in 24, and was off by 0.26 eV (35%) on average. Most of the references are for a rigid face, where ours relaxes. That of H₂ on Ru is on the way in from the gas, where ours is a later saddle. No precursor was checked.", "In 97 random steps of this kind, searched with one potential, a second search with twice the tries found a path more than 0.1 eV lower, or one with no barrier, in 16, where barriers averaged 0.9 eV. Three slower ones hadn't ended, and neither search can find a mechanism that wasn't among its routes.", "On our structures, mostly of non-metals, VASP's single points repeated 133 of r²SCAN+rVV10's barriers to 0.008 eV on average (1% of their mean size), and 159 reaction energies to 0.012 eV (1%). A finer k-mesh moved such values by under 0.01 eV on average (under 1%), and by 0.17 eV at most.", "This face's energies depend on the slab's thickness. Molecules and reactions weren't tested so. ", "Energies are electronic ones, extrapolated to no smearing, with no zero-point, thermal or entropy terms and no spin–orbit coupling. They hold for this slab and coverage, and the slab's size wasn't varied for this case."], "doubts": ["Some of these results are doubtful; see the notes after them."], "reacting_bonds": {"site_and_mechanism": "over one Ta atom", "bonds_to_break": ["In97–C98"], "pairs_that_the_search_drew_together": ["In97–Ta74", "C98–Ta74"]}, "outcome": "One saddle was found on the path.", "values": [{"quantity": "barrier", "definition": "The energy of the saddle less that of the adsorbed complex. The path itself starts 0.19 eV above the latter, and no barrier between those two was calculated.", "eV": null}, {"quantity": "saddle's energy from the gas", "definition": "The energy of the saddle less that of the reactants apart. It's negative where the saddle lies below the gas's level.", "eV": null}, {"quantity": "reverse barrier, with further reactions", "definition": "The energy of the saddle less that of intermediate 1. In rev-vdW-DF2 and RPBE, another of the path's saddles or minima gives a larger value, which is the one given. It isn't that of the equation as written, since other bonds have changed too (in intermediate 1, Ta73–In97, Ta77–In97 and Ta78–C102 formed, and In97–C102 parted).", "eV": {"r²SCAN+rVV10": 1.29, "rev-vdW-DF2": 1.49, "RPBE": 1.75}, "agreement": "The slab's 2 methods with dispersion span 0.20 eV, or 16% of r²SCAN+rVV10's value.", "zero_point_term_to_add_eV": {"r²SCAN+rVV10": 0.0}}, {"quantity": "largest rise", "definition": "Each method's own largest rise from one state to a later one, between the reactants and the products, among the states that it calculated. In r²SCAN+rVV10 it's from the adsorbed complex to the saddle.", "eV": null}, {"quantity": "adsorption energy", "definition": "The energy of the adsorbed complex less that of the reactants apart. It's negative where the gas binds, before it reacts. Only places near the reacting sites were searched.", "eV": {"r²SCAN+rVV10": -1.7, "rev-vdW-DF2": -1.21, "RPBE": 0.33}, "agreement": "The slab's 2 methods with dispersion agree on the sign, and span 0.49 eV, or 29% of r²SCAN+rVV10's value. RPBE, without dispersion, has the opposite sign to r²SCAN+rVV10.", "zero_point_term_to_add_eV": {"r²SCAN+rVV10": 0.06}}, {"quantity": "reaction energy, with further reactions", "definition": "The energy of the path's end less that of the reactants apart. It's negative where the step releases energy. The product is the minimum in which this path ends, and may not be the lowest. It isn't that of the equation as written, since other bonds have changed too (in the path's end, Ta77–In97 and Ta78–C102 formed, and In97–C102 parted).", "eV": {"r²SCAN+rVV10": -2.7, "rev-vdW-DF2": -2.31, "RPBE": -0.85}, "agreement": "The slab's 2 methods with dispersion agree on the sign, and span 0.39 eV, or 14% of r²SCAN+rVV10's value. RPBE, without dispersion, has the same sign as r²SCAN+rVV10.", "zero_point_term_to_add_eV": {"r²SCAN+rVV10": 0.04}}], "notes": ["Where two minima follow each other on the path, the saddle between them wasn't located. They can differ in conformation or in bonding.", "In the potential, 5 of the 31 paths that were found reached the product with no saddle.", "No rate is given, since the barrier or the vibrations that were calculated don't support one.", "rev-vdW-DF2's values are less sure, since the program warned of intermediate 1 and the path's end (density in vacuum).", "In rev-vdW-DF2 the atoms' moments differ much from r²SCAN+rVV10's in the surface before the step, the saddle, intermediate 1, the path's end and the adsorbed complex.", "RPBE's values are less sure, since the program warned of intermediate 1 and the path's end (density in vacuum, unconfirmed state).", "In RPBE the atoms' moments differ much from r²SCAN+rVV10's in the surface before the step, the saddle, intermediate 1, the path's end and the adsorbed complex."], "states": {"about": "All of these are r²SCAN+rVV10's, unless a key names another method. An atom's number is its place in the cell, and a bonded neighbour is any atom within about 1.3 times the sum of the covalent radii, which at a saddle can be a mere contact. Energies count from the surface before the step, with any arriving gas far away. An imaginary wavenumber is from DFT's curvature along a direction that the optimiser's model gave, so its size is a lower limit. Atoms' moments are Hirshfeld's. Where a molecule has no bound empty level, its LUMO is a state of its box. A d band's centre is taken from 10 eV below the Fermi level to 5 eV above. The dipole is the whole cell's, and is positive where its positive end is on top.", "in_order": [{"state": "the surface before the step", "is": "a minimum", "bonded_neighbours_Å": {"Ta74": "N58 2.12, N90 2.15, N89 2.19, N86 2.20, N85 2.38"}, "bader_charges_e": {"Ta74": 1.82}, "moments_muB": {"cell": 0.12, "Ta74": -0.01}, "work_function_eV": 3.34, "d_band_centres_from_the_fermi_level_eV": {"Ta74": -0.02}, "dipole_e_Å": 0.33}, {"state": "the arriving gas", "is": "a molecule of InC₃H₉", "lengths_Å": {"In97–C98": 2.17}, "bonded_neighbours_Å": {"In97": "C98 2.17, C102 2.17, C106 2.17", "C98": "H101 1.09, H100 1.09, H99 1.09, In97 2.17"}, "bader_charges_e": {"In97": 1.23, "C98": -0.38}, "homo_lumo_gap_eV": {"r²SCAN+rVV10": 4.75}}, {"state": "the adsorbed complex", "is": "a minimum off the path, the lowest that was found with the gas whole, which may lie at another site", "energy_eV": -1.7, "lengths_Å": {"In97–C98": 2.17, "In97–N95": 2.27, "In97–Ta68": 3.2}, "bonded_neighbours_Å": {"Ta68": "N84 2.18, N83 2.18, N52 2.20, N96 2.24, N95 2.35, C102 2.65", "N95": "Ta36 2.19, Ta68 2.35, Ta67 2.35, Ta80 2.37, Ta79 2.37, In97 2.27", "In97": "C98 2.17, C106 2.23, C102 2.24, N95 2.27", "C98": "H101 1.09, H99 1.09, H100 1.09, In97 2.17"}, "bader_charges_e": {"Ta68": 1.89, "N95": -1.81, "In97": 1.29, "C98": -0.38, "sum over the atoms from the gas": -0.07}, "moments_muB": {"cell": -0.34, "Ta68": 0.0, "N95": 0.0, "In97": 0.0, "C98": 0.0}, "work_function_eV": 3.13, "dipole_e_Å": 0.54, "other_bonds_since_the_reactants": "Ta67–C106, Ta68–C102 and N95–In97 formed"}, {"state": "the path's start", "is": "a minimum", "energy_eV": -1.5, "lengths_Å": {"In97–C98": 2.24, "In97–Ta74": 3.19, "C98–Ta74": 2.66}, "other_bonds_since_the_reactants": "Ta78–C102 and N89–In97 formed, and Ta33–N96 and Ta41–N88 parted"}, {"state": "the saddle", "is": "a saddle", "energy_eV": -1.42, "lengths_Å": {"In97–C98": 2.51, "In97–Ta74": 3.28, "C98–Ta74": 2.37}, "imaginary_wavenumber_per_cm": 60, "bonded_neighbours_Å": {"Ta74": "N86 2.17, N90 2.18, N58 2.28, N85 2.28, N89 2.31, C98 2.37", "In97": "C106 2.16, C102 2.19, C98 2.51, N89 2.24", "C98": "H100 1.09, H101 1.10, H99 1.10, Ta74 2.37, In97 2.51"}, "bader_charges_e": {"Ta74": 1.97, "In97": 1.25, "C98": -0.54, "sum over the atoms from the gas": -0.11}, "moments_muB": {"cell": -0.47, "Ta74": -0.01, "In97": -0.05, "C98": 0.0}, "work_function_eV": 3.11, "dipole_e_Å": 0.56, "other_bonds_since_the_reactants": "N89–In97 formed, and Ta41–N88 parted"}, {"state": "intermediate 1", "is": "a minimum", "energy_eV": -2.71, "lengths_Å": {"In97–C98": 3.96, "In97–Ta74": 4.64, "C98–Ta74": 2.21}, "bonded_neighbours_Å": {"Ta74": "N90 2.17, N89 2.18, N86 2.20, N85 2.27, N58 2.35, C98 2.21", "In97": "C106 2.17, Ta77 2.80, Ta73 3.53", "C98": "H101 1.09, H100 1.10, H99 1.10, Ta74 2.21"}, "bader_charges_e": {"Ta74": 2.15, "In97": 0.5, "C98": -0.42, "sum over the atoms from the gas": -0.94}, "moments_muB": {"cell": 0.7, "Ta74": -0.01, "In97": 0.16, "C98": 0.01}, "work_function_eV": 3.5, "dipole_e_Å": 0.17, "other_bonds_since_the_reactants": "Ta73–In97, Ta77–In97 and Ta78–C102 formed, and In97–C102 parted"}, {"state": "the path's end", "is": "a minimum", "energy_eV": -2.7, "lengths_Å": {"In97–C98": 4.1, "In97–Ta74": 4.79, "C98–Ta74": 2.21}, "bonded_neighbours_Å": {"Ta74": "N90 2.17, N89 2.18, N86 2.21, N85 2.28, N58 2.34, C98 2.21", "In97": "C106 2.17, Ta77 2.81", "C98": "H101 1.09, H100 1.10, H99 1.10, Ta74 2.21"}, "bader_charges_e": {"Ta74": 2.14, "In97": 0.56, "C98": -0.41, "sum over the atoms from the gas": -0.9}, "moments_muB": {"cell": -0.53, "Ta74": -0.02, "In97": -0.03, "C98": 0.0}, "work_function_eV": 3.39, "dipole_e_Å": 0.28, "other_bonds_since_the_reactants": "Ta77–In97 and Ta78–C102 formed, and In97–C102 parted"}]}, "structures": {"about": "Positions in Å of the reacting groups and the atoms that hold them, with the vacuum along +z. The slab is periodic in its plane, so two bonded atoms may be printed a cell apart. The minima and saddles are r²SCAN+rVV10's.", "the path's start": "N58 10.91 7.55 8.10; Ta74 10.80 7.89 10.25; Ta77 14.12 4.49 10.21; Ta78 14.09 7.82 10.24; N85 9.31 6.19 10.44; N86 9.26 9.38 10.53; N89 12.41 6.16 10.33; N90 12.45 9.30 10.53; In97 12.40 6.42 12.59; C98 10.64 7.77 12.91; H99 11.08 8.30 13.77; H100 9.83 7.13 13.25; H101 10.16 8.59 12.36; C102 14.26 7.58 12.94; H103 13.93 8.12 13.84; H104 14.73 8.39 12.36; H105 15.05 6.88 13.21; C106 12.19 4.52 13.62; H107 12.17 4.72 14.70; H108 11.26 4.01 13.35; H109 13.02 3.85 13.40", "the saddle": "N58 10.89 7.56 8.07; Ta74 10.83 7.88 10.33; Ta77 14.10 4.50 10.25; Ta78 14.10 7.83 10.21; N85 9.30 6.19 10.43; N86 9.26 9.37 10.51; N89 12.39 6.18 10.33; N90 12.46 9.30 10.53; In97 12.55 6.20 12.56; C98 10.70 7.89 12.70; H99 11.43 8.13 13.49; H100 9.97 7.19 13.12; H101 10.17 8.85 12.62; C102 14.22 7.52 13.07; H103 13.90 7.99 14.01; H104 14.50 8.39 12.45; H105 15.12 6.93 13.24; C106 11.44 4.69 13.63; H107 11.28 5.04 14.66; H108 10.46 4.52 13.17; H109 11.99 3.75 13.65", "the path's end": "N58 10.87 7.55 8.06; Ta74 10.88 7.82 10.38; Ta77 13.86 4.60 10.31; Ta78 14.00 7.75 10.37; N85 9.28 6.20 10.33; N86 9.29 9.35 10.40; N89 12.36 6.23 10.42; N90 12.46 9.30 10.55; In97 13.56 4.93 13.09; C98 10.67 7.79 12.58; H99 11.05 6.84 12.98; H100 9.62 7.85 12.88; H101 11.21 8.60 13.10; C102 14.18 7.74 12.59; H103 13.26 7.42 13.10; H104 14.33 8.76 12.96; H105 15.03 7.16 12.96; C106 13.10 5.18 15.19; H107 13.92 5.71 15.68; H108 12.19 5.77 15.30; H109 12.96 4.22 15.67"}, "notes_on_the_results": {"doubts": ["By intermediate 1, Ta73–In97, Ta77–In97 and Ta78–C102 formed, and In97–C102 parted too. The equation doesn't show that, and the energies include it.", "The program warned of the electronic state or energy of the path's start (changed order, unconfirmed state).", "The program warned of the electronic state or energy of the saddle (changed order).", "The program warned of the electronic state or energy of intermediate 1 (changed order, density in vacuum, unconfirmed state).", "The program warned of the electronic state or energy of the path's end (changed order, density in vacuum, unconfirmed state).", "The program warned of the electronic state or energy of the adsorbed complex (changed order, unconfirmed state)."]}, "run_times": ["search for the step's paths with the learned potential PET-MAD and D3(BJ) (109 atoms): 3,525 s on 16 vCPUs (AMD EPYC).", "first guesses at the step's saddles with the learned potential PET-MAD and D3(BJ) (109 atoms): 468 s on 16 vCPUs (AMD EPYC).", "searches for saddles and their ends with a learned potential, and not DFT, 3 runs (109 atoms): 21 to 73 s each on one shared H100.", "turning groups about their bonds, with no energies: 2 s on 4 vCPUs (AMD EPYC).", "relaxations with a learned potential, and not DFT, 2 runs (109 atoms): 24 to 43 s each on one shared H100.", "checks of the proposed structures with the learned potential PET-MAD and D3(BJ), 2 runs (109 atoms): 38 to 303 s each on 8 vCPUs (AMD EPYC, Intel Xeon).", "r²SCAN+rVV10 relaxation in our DFT code, with the learned potential PET-MAD choosing the steps (96 atoms): 618 s on 16 vCPUs (AMD EPYC).", "a run of our DFT code that needed more memory (96 atoms): 10,564 s on 16 vCPUs (AMD EPYC).", "r²SCAN+rVV10 single point in our DFT code, with a search for lower electronic states, 13 runs (96 to 109 atoms): 1,978 to 8,638 s each on 32 vCPUs (AMD EPYC, AMD EPYC 9755, Intel Xeon).", "r²SCAN+rVV10 relaxation of a molecule in our DFT code, with the learned potential PET-MAD choosing the steps (13 atoms): 16 s on 8 vCPUs (AMD EPYC).", "r²SCAN+rVV10 single point of a molecule in our DFT code, with a search for lower electronic states (13 atoms): 22 s on 8 vCPUs (AMD EPYC).", "r²SCAN+rVV10 search for saddles and their ends in our DFT code, with the learned potential PET-MAD choosing the steps (109 atoms): 57,112 s on 32 vCPUs (Intel Xeon).", "r²SCAN+rVV10 relaxation in our DFT code, with the learned potential PET-MAD choosing the steps, 8 runs (109 atoms): 3,477 to 17,685 s each on 32 vCPUs (AMD EPYC, Intel Xeon).", "search for the lowest product with the learned potential PET-MAD and D3(BJ) (109 atoms): 459 s on 16 vCPUs (AMD EPYC).", "rev-vdW-DF2 single point of a molecule in our DFT code, with a search for lower electronic states (13 atoms): 30 s on 8 vCPUs (AMD EPYC).", "RPBE single point of a molecule in our DFT code, with a search for lower electronic states (13 atoms): 18 s on 8 vCPUs (AMD EPYC).", "rev-vdW-DF2 single point in our DFT code, with a search for lower electronic states (96 atoms): 356 s on 32 vCPUs (AMD EPYC).", "RPBE single point in our DFT code, with a search for lower electronic states (96 atoms): 631 s on 32 vCPUs (AMD EPYC).", "rev-vdW-DF2 single points on 4 structures in our DFT code, with a search for lower electronic states (109 atoms): 4,797 s on 32 vCPUs (Intel Xeon).", "RPBE single points on 4 structures in our DFT code, with a search for lower electronic states (109 atoms): 4,209 s on 32 vCPUs (AMD EPYC).", "r²SCAN+rVV10 force constants by finite differences in our DFT code, 4 runs (109 atoms): 10,338 to 18,753 s each on 32 vCPUs (AMD EPYC, Intel Xeon, Intel Xeon 6975P-C).", "r²SCAN+rVV10 force constants by finite differences in our DFT code (13 atoms): 418 s on 8 vCPUs (AMD EPYC).", "r²SCAN+rVV10 force constants by finite differences in our DFT code (96 atoms): 2,575 s on 16 vCPUs (Intel Xeon)."]}